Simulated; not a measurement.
{"formula": "C15H11NO4", "space_group": "P-1", "property": "spin–orbit splittings at the band edges", "method": {"name": "r²SCAN with spin–orbit coupling", "program": "dft", "known_error": "In our tests on 11 semiconductors with no atom heavier than tellurium, r²SCAN's split-off energies were typically 5% under the measured ones (in Carrier and Wei, arXiv:cond-mat/0403409), while its gaps are usually too narrow, and its spin splittings have had only one test against measurement (Sakano et al., arXiv:1205.3005)."}, "notes": ["The bands, and so the gap, were made self-consistent with spin–orbit coupling, with no atom moved.", "The crystal has an inversion, which with time reversal keeps every level twofold, so no band's spins are split.", "Coordinates of k are in the reciprocal axes of the conventional cell.", "The remaining notes are on the crystal's structure and ground state.", "In a crystal of molecules, the gap in r²SCAN+rVV10 was typically 35 to 45% narrower than by G₀W₀ in our tests."], "values": {"r²SCAN_gap_without_the_coupling_eV": 2.9, "r²SCAN_gap_with_the_coupling_eV": 2.9, "valence_top_at": "zone-boundary point k = (0.5, 0.5, 0.5)", "conduction_bottom_at": "zone-boundary point k = (0.5, 0.5, 0.5)", "valence_spin_splitting_meV": 0, "valence_spin_splitting_coefficient_α_eV_Å": 0, "conduction_spin_splitting_meV": 0, "conduction_spin_splitting_coefficient_α_eV_Å": 0}, "structure": {"cell": {"a": 7.452, "b": 8.137, "c": 10.425, "alpha": 67.84, "beta": 79.98, "gamma": 75.67}, "sites": [["C", "2i", 0.0377, 0.4423, 0.204], ["C", "2i", 0.0503, 0.5275, 0.2948], ["C", "2i", 0.1105, 0.3845, 0.6507], ["C", "2i", 0.1342, 0.5518, 0.8337], ["C", "2i", 0.2035, 0.0373, 0.989], ["C", "2i", 0.2343, 0.8341, 0.427], ["C", "2i", 0.2391, 0.9903, 0.1259], ["C", "2i", 0.2614, 0.9827, 0.4712], ["C", "2i", 0.2852, 0.3769, 0.6872], ["C", "2i", 0.285, 0.9229, 0.9149], ["C", "2i", 0.2942, 0.4595, 0.7808], ["C", "2i", 0.3553, 0.8264, 0.1923], ["C", "2i", 0.4011, 0.7597, 0.98], ["C", "2i", 0.4334, 0.7116, 0.1176], ["C", "2i", 0.4498, 0.302, 0.6098], ["H", "2i", 0.1055, 0.3202, 0.5778], ["H", "2i", 0.1051, 0.8808, 0.3771], ["H", "2i", 0.1632, 0.3714, 0.1624], ["H", "2i", 0.1105, 0.1639, 0.9405], ["H", "2i", 0.1471, 0.6183, 0.9033], ["H", "2i", 0.1846, 0.5206, 0.3251], ["H", "2i", 0.1763, 0.0811, 0.1823], ["H", "2i", 0.2174, 0.7191, 0.5219], ["H", "2i", 0.2585, 0.9592, 0.8076], ["H", "2i", 0.3863, 0.1782, 0.4197], ["H", "2i", 0.4653, 0.6666, 0.9257], ["O", "2i", 0.1862, 1.0014, 0.5793], ["O", "2i", 0.3684, 0.0902, 0.3801], ["O", "2i", 0.4386, 0.3145, 0.4889], ["O", "2i", 0.4621, 0.4593, 0.8187], ["N", "2i", 0.3849, 0.7771, 0.3338]], "relaxed_in": "r²SCAN+rVV10", "starting_structure": "a measured one from the Crystallography Open Database"}, "ground_state": {"method": "r²SCAN+rVV10", "program": "dft", "energy_above_hull_meV_per_atom": 225, "magnetic_order": "none"}, "notes_on_the_results": {"notes": ["Without the coupling, neither edge is a threefold level that lies clear of the other bands, so no split-off energy is given."]}, "run_times": {"this_property": ["r²SCAN single point, 2 runs (62 atoms): 11 s (18 k-points) and 31 s (80 k-points) on 16 vCPUs (Intel Xeon).", "r²SCAN single point with band energies, 3 runs (62 atoms, 18 k-points): from 10 s (bands at 45 k-points) to 79 s (bands at 94 k-points) on 16 vCPUs, summing to 1.8 min.", "r²SCAN+SOC single point with band energies (62 atoms, 18 k-points, with a search for the band edges over many further k-points): 32 s on 16 vCPUs (Intel Xeon).", "Together these used 49 vCPU-minutes."]}}